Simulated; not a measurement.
{"formula": "Mg2SiSe4", "space_group": "Pnma", "property": "point defect", "of": {"defect": "Se vacancy", "site": ["Se", "8d", 0.1673, 0.5212, 0.2491]}, "method": {"name": "HSE06 supercell at one k-point, with the atoms held where r²SCAN left them after a search in PBEsol, and corrected for its size", "program": "VASP 6.6.1, with our DFT code for the band gap and the permittivities, and pydefect 0.10.1 for the correction", "known_error": "Seven anion vacancies' levels were 0.5 eV from measured ones on average."}, "notes": ["Charges from +2 to 0 were calculated, in a supercell of 56 atoms whose images lie 10.0 Å apart. There, at one mean-value k-point, away from Γ, VASP relaxed nine defect structures with PBEsol, and then, with r²SCAN, the best at each charge that the defect held. A relaxation stops, often at its first step in the second functional, once it is predicted to gain under 4 meV more in the first or 8 meV in the second, and that gain is counted. One that runs out of steps may have up to 50 meV left. The size correction (after Kumagai and Oba) uses a static permittivity of 9.4 to 10.7 by axis. Of three sites it is on the one that is lowest at a charge of +2, by 0.11 and 0.13 eV in PBEsol. Its other charges were started only there, and on another site its levels may differ.", "The remaining notes are on the crystal's structure and ground state.", "The gap in r²SCAN is typically 20 to 30% too narrow, by our tests."], "caution": "Some of these results are doubtful; see the notes after them.", "values": {"host_band_gap_eV": 3.07, "stable_charges": [2, 1, 0], "further_charges_may_be_stable": true, "transition_levels": [{"charges": "+2/+1", "above_valence_band_eV": 0.99, "below_conduction_band_eV": 2.07}, {"charges": "+1/0", "above_valence_band_eV": 1.18, "below_conduction_band_eV": 1.88}]}, "structure": {"cell": {"a": 13.405, "b": 7.831, "c": 6.254}, "sites": [["Mg", "4a", 0, 0, 0], ["Mg", "4c", 0.2318, 0.25, 0.4939], ["Si", "4c", 0.4111, 0.25, 0.9045], ["Se", "4c", 0.0677, 0.25, 0.7431], ["Se", "4c", 0.4076, 0.25, 0.2646], ["Se", "8d", 0.1673, 0.5212, 0.2491]], "relaxed_in": "r²SCAN", "starting_structure": "a calculated one from the Materials Project"}, "ground_state": {"method": "r²SCAN", "program": "our DFT code", "energy_above_hull_meV_per_atom": 0, "magnetic_order": "none"}, "notes_on_the_results": {"notes": ["VASP then ran HSE06 on three of the defect's structures and on the perfect cell, with the atoms held. Those are the states that were stable in r²SCAN or might become so, and the hybrid hasn't tested any other charge. The valence-band top is the perfect cell's highest level, moved by r²SCAN's step from its k-point to the true top, and the gap of 3.1 eV is HSE06's by our DFT code.", "As the Fermi level rises through the gap, the defect's charge seems to go from +2 to +1, then 0. (+2/+1) lies 0.99 eV above the valence-band top and 2.07 eV below the conduction-band bottom. (+1/0) lies 1.18 eV above the valence-band top and 1.88 eV below the conduction-band bottom. No negative state was found to be stable in the gap.", "Counting from the valence-band top, the study from r²SCAN's energies, in the same gap, has (+2/+1) at 0.94 eV; (+1/0) at 1.20 eV.", "At a charge of +2, its nearest Si (at first 2.29 Å away) moves about 0.6 Å outwards, and its 3 nearest Mg (at first 2.75 Å away) move about 0.3 Å outwards. At a charge of +1, with one unpaired electron and 46% of the atoms' spin on one Si, its nearest Si (at first 2.29 Å away) moves about 0.05 Å outwards, and its 3 nearest Mg (at first 2.75 Å away) move about 0.25 Å outwards. At a charge of 0, its nearest Si (at first 2.29 Å away) moves about 0.4 Å inwards, and its 3 nearest Mg (at first 2.75 Å away) move about 0.2 Å outwards.", "No run was made at a negative charge, since the search stops where PBEsol shows no level of the defect's own for more electrons, so such a state isn't ruled out.", "The study in r²SCAN has these doubts, which the hybrid hasn't tested. With the Fermi level at the conduction-band bottom, Si on Se's site and a distant vacancy of Si together cost 0.7 eV less, so there this vacancy may turn into such a pair. A separate search, for the crystal's doping limits, found this defect lower, with a formation energy at the valence-band top of 8.00 eV at a charge of −2, though perhaps on another site. So a stable charge or a level may be missing or wrong here.", "The charge +1 is stable by only 0.09 eV, which is within this method's error, so it may not be stable at all. HSE06 often makes so wide a gap too narrow, by a few tenths of an eV or, in the widest, by over 2 eV, so levels may lie further from one edge or both than is given, and one just inside the true gap may be missed."]}, "run_times": {"this_property": ["Our DFT code, r²SCAN single point (28 atoms, 18 k-points): 23 s on 4 vCPUs (AMD EPYC).", "Our DFT code, HSE06 single point (28 atoms, 18 k-points): 1.9 min on 32 vCPUs (AMD EPYC).", "Our DFT code, r²SCAN single point with band energies (28 atoms, 32 k-points, bands at 4 k-points): 14 s on 16 vCPUs (AMD EPYC).", "Our DFT code, r²SCAN DFPT Γ-point phonons, permittivity and Born charges with their ground state (28 atoms, 24 k-points, further k-points of its own for the field's response): 3.7 min on 16 vCPUs (AMD EPYC).", "pydefect, finite-size charge corrections, 10 runs: 2 to 3 s each on 4 vCPUs, summing to 22 s.", "Its runs, timed or not, include those on the perfect crystal, and the semilocal search for the defect's structures."]}}